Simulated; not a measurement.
{"material": "amorphous Si₆₅Al₁₈B₁₇ oxynitride with 64% N", "nominal_atomic_percent": {"Al": 7.55, "B": 7.14, "N": 37.14, "O": 20.89, "Si": 27.28}, "how_its_cells_were_made": "The learned potential PET-MAD-S 1.6 cooled 6 melts of about 100 atoms (starting temperature 4100 to 4300 K) at 110 to 120 K/ps, with its pressure corrected to DFT's, to 45% of their starting temperature, and then to 300 K in a few ps. VASP, in r²SCAN+rVV10 without spin, then relaxed each glass's atoms and volume at 0 K. Springs kept the hot anions from pairing. So fast a quench leaves more disorder than a real glass has, and the composition may really crystallise or unmix.", "cell": "Number 5 of 6. One cell's values scatter about the glass's.", "atoms_in_the_cell": {"Al": 8, "B": 7, "N": 37, "O": 21, "Si": 27}, "structure": {"method": "A learned potential's quench, last relaxed in r²SCAN+rVV10 by our DFT code.", "cubic_cell_side_angstrom": 10.279, "positions_angstrom": {"Al": [[6.1, 1.83, 8.93], [1.03, 3.11, 1.79], [6.37, 6.66, 2.6], [4.3, 7.83, 3.81], [4.74, 4.45, 7.32], [6.85, 9.57, 7.26], [10.15, 5.56, 8.15], [6.04, 7.12, 8.41]], "B": [[2.98, 3.95, 4.98], [9.85, 9.57, 0.65], [6.89, 7.49, 5.21], [10.15, 5.16, 0.69], [7.26, 4.24, 6.9], [5.16, 5.26, 9.99], [3.83, 3.69, 2.85]], "N": [[2.49, 7.98, 3.32], [8.4, 10.04, 6.39], [3.96, 4.47, 4.06], [10.22, 1.7, 5.8], [9.0, 3.89, 4.37], [6.42, 4.88, 3.02], [2.86, 1.17, 6.06], [4.61, 2.57, 8.03], [1.43, 0.34, 3.94], [3.17, 4.04, 6.38], [5.02, 1.54, 0.06], [9.05, 5.58, 10.05], [2.97, 0.3, 9.49], [4.84, 8.26, 9.44], [7.2, 8.78, 4.38], [6.12, 4.51, 6.07], [1.23, 5.69, 0.43], [5.04, 10.11, 7.34], [7.65, 2.57, 2.08], [6.3, 4.56, 0.34], [7.73, 2.65, 9.5], [4.81, 2.77, 2.35], [4.09, 9.53, 4.58], [8.78, 0.09, 3.17], [3.41, 0.17, 1.98], [5.63, 6.81, 4.52], [4.08, 5.85, 0.59], [1.02, 7.07, 8.37], [9.95, 4.32, 1.77], [8.65, 0.23, 0.59], [2.48, 8.21, 0.43], [8.19, 6.69, 4.7], [9.9, 1.16, 8.52], [0.74, 10.13, 1.31], [7.95, 7.36, 1.94], [9.92, 8.2, 0.2], [5.08, 5.59, 8.62]], "O": [[0.66, 9.56, 7.03], [7.19, 0.39, 8.65], [8.08, 3.15, 6.78], [3.02, 8.83, 7.29], [6.2, 0.37, 2.16], [7.57, 1.59, 4.8], [2.58, 3.96, 2.1], [1.0, 2.35, 0.26], [9.74, 5.46, 6.49], [0.17, 3.91, 8.56], [1.46, 7.5, 5.71], [1.98, 3.07, 4.46], [6.61, 7.8, 6.78], [7.53, 4.95, 8.08], [2.13, 2.3, 8.28], [10.11, 8.31, 3.61], [3.22, 3.57, 10.04], [10.25, 2.11, 2.79], [7.41, 7.53, 9.43], [0.47, 5.9, 4.04], [4.95, 7.73, 2.04]], "Si": [[8.99, 3.38, 2.75], [0.15, 0.41, 2.82], [2.36, 9.92, 0.69], [9.84, 0.44, 6.96], [3.84, 10.03, 6.14], [0.65, 2.47, 8.97], [6.28, 3.65, 1.9], [2.75, 4.86, 0.61], [1.11, 7.39, 4.12], [1.5, 1.61, 5.07], [3.62, 2.05, 9.48], [4.83, 1.14, 1.67], [7.96, 10.25, 4.74], [9.4, 5.5, 4.94], [3.21, 2.5, 7.04], [7.76, 0.82, 1.96], [8.47, 1.14, 9.43], [8.47, 7.24, 0.31], [7.72, 4.35, 9.61], [2.8, 9.7, 3.46], [4.03, 9.47, 8.62], [4.1, 7.57, 0.55], [1.15, 7.34, 10.07], [8.5, 7.91, 3.5], [5.6, 5.04, 4.53], [8.73, 2.58, 5.43], [1.44, 8.16, 7.15]]}}, "density": {"method": "The volume that VASP's r²SCAN+rVV10 gave after the learned potential's quench.", "known_error": "It was 4% from the measured density (root mean square) in 45 oxide glasses and dense films.", "g_per_cm3": 2.91}, "thermal_conductivity": {"method": "Calculated by the harmonic theory of Allen and Feldman, in r²SCAN+rVV10 without spin, by our plane-wave PAW DFT code. That relaxed the cell's atoms again at its volume, to 0.003 eV/Å, and found its force constants by perturbation theory, at 500 eV and Γ. They were interpolated to 4×4×4 wavevectors, with the long-ranged forces of the Born charges. A mode's diffusivity sums its couplings to the others by the heat flux, and we gave that sum's delta function a Gaussian's standard deviation of 1.8 meV, which is four spacings of the lower half of the modes. The modes have Bose–Einstein statistics, and the structure is frozen at every temperature. Anharmonicity, the long free paths of sound waves, any electrons' heat and a film's interfaces are left out.", "known_error": "It usually reads low, and it failed its check on films. For about 55 bulk oxide glasses at room temperature, it gave a median 0.8 of the measured value, and 0.65 to 1.1 for eight in ten. About a quarter of those were measured as diffusivities, which we multiplied by our own heat capacities. For 19 oxide and nitride films the median was 0.8 too, but that range was 0.5 to 1.6, and it predicted the changes between one laboratory's films no better than assuming none. In–Zn and In–Ga–Zn oxides read 0.45 to 0.75, and no oxide of Hf or Zr could be checked. Other temperatures are nearly unchecked, and the cold values can be much lower still, as Si₃N₄'s was at 100 K.", "cautions": ["Some of these results are doubtful; see the notes after them."], "at_300_k_w_per_m_k": 1.29, "along_x_y_and_z_at_300_k_w_per_m_k": [1.31, 1.17, 1.39], "by_temperature_w_per_m_k": {"100 K": 0.467, "150 K": 0.757, "200 K": 0.985, "250 K": 1.16, "300 K": 1.29, "400 K": 1.47, "500 K": 1.58, "600 K": 1.65}, "notes_on_the_results": {"cautions": ["In this cell, halving or doubling the Gaussian changes the value at 100 K by 14%."]}}, "dielectric_response": {"method": "Perturbation theory in r²SCAN+rVV10 by our DFT code, on a shifted 2×2×2 mesh, with the ions' part from the harmonic modes at Γ. One soft mode can dominate that part in a cell.", "known_error": "These weren't themselves checked against measurements. In 356 oxide cells both constants were a median 2% above those of a method in VASP, whose static constant erred by about 25% against measured oxides. That one was 1.6 to 1.8 times too high for five of nine films with much La or Zr, and only 0.4 to 0.6 of the four highest measured constants, those of Nb₂O₅, SrTa₂O₆, LaLuO₃ and a bismuth borate.", "electronic_dielectric_constant": 3.53, "static_dielectric_constant": 7.69, "mean_born_charges_e": {"Al": 2.84, "B": 2.25, "N": -2.3, "O": -2.0, "Si": 3.28}}, "run_times": ["r²SCAN+rVV10 relaxation, perturbation theory with a field and Allen–Feldman sums in our DFT code (100 atoms): 418 s on 16 vCPUs (AMD EPYC)."]}